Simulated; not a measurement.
{"formula": "ScPd3Si2", "space_group": "C2/m", "property": "orbital make-up of the electronic states", "method": {"name": "r²SCAN, with Löwdin's projections of the states", "program": "our DFT code", "known_error": "In our tests on 61 crystals, our DFT code and VASP agreed within 0.05 eV on a centre and 1 point on a share nine times in ten, but another choice of orbitals often changes a share by 10 to 60% of itself, and typically moves a centre by 0.1 eV, or by 0.3 for an early metal's d and 0.7 for a metal's p."}, "notes": ["Our DFT code projects the states on free atoms' orbitals, made orthogonal by Löwdin's method, and our own script averages over energy, so counts and shares are approximate.", "A shell's centre is the mean energy of the middle 80% of its filled states, over all its element's atoms, and its marks are the means around their 10% and 90% points. Its count includes its share of the bonds, so a formally empty shell has one too.", "Energies are from the Fermi level, and states are counted down to −12 eV, or −17 for Sc 3d and Si 3p. A shell may have gaps between its marks, so its centre is a mean and needn't be a level. Weight in a distant band can pull a mark far out, and the centre too.", "Densities of states are of both spins, and are converged to about 5%, except beside narrow peaks and in dips. Those at the Fermi level are averaged over about 0.1 eV, so beside a steep edge they take in its tail.", "The rest of the states lies in shells that aren't named, such as most elements' outer s, or in no orbital, as between the atoms. Most metals' empty p shells aren't projected on, so their neighbours' counts and shares take in part of that weight.", "The d shell of Sc is wide enough to take in part of the neighbours' states, so its weight in the filled states and at the Fermi level can be too high."], "values": {"filled_shells": {"Sc 3d": {"electrons_per_atom": 1.8, "centre_eV": -2.15, "lower_mark_eV": -6.1, "upper_mark_eV": -0.2}, "Pd 4d": {"electrons_per_atom": 9.3, "centre_eV": -4.03, "lower_mark_eV": -6.0, "upper_mark_eV": -2.2}, "Si 3p": {"electrons_per_atom": 2.9, "centre_eV": -3.83, "lower_mark_eV": -6.4, "upper_mark_eV": -0.7}}, "states_at_the_fermi_level_per_eV_per_atom": 0.51, "mean_states_per_eV_per_atom_in_ranges_from_the_fermi_level": {"−1.5 to 0 eV": 0.44, "−0.3 to 0 eV": 0.45, "0 to 0.3 eV": 0.45, "0 to 1.5 eV": 0.42}, "shares_at_the_fermi_level_percent": {"Si 3p": 32, "Pd 4d": 29, "Sc 3d": 28, "the rest": 11}, "states_at_the_fermi_level_per_eV_per_atom_of_its_element": {"Sc 3d": 0.87, "Pd 4d": 0.3, "Si 3p": 0.49}}, "structure": {"cell": {"a": 16.142, "b": 3.867, "c": 9.635, "beta": 108.63}, "sites": [["Sc", "2a", 0, 0, 0], ["Sc", "4i", 0.1507, 0, 0.6889], ["Pd", "2d", 0, 0.5, 0.5], ["Pd", "4i", 0.0373, 0, 0.324], ["Pd", "4i", 0.2201, 0, 0.389], ["Pd", "4i", 0.3188, 0, 0.0393], ["Pd", "4i", 0.3847, 0, 0.8102], ["Si", "4i", 0.1978, 0, 0.1316], ["Si", "4i", 0.3632, 0, 0.5476], ["Si", "4i", 0.4574, 0, 0.2165]], "relaxed_in": "r²SCAN", "starting_structure": "a calculated one from the Alexandria database"}, "ground_state": {"method": "r²SCAN", "program": "our DFT code", "energy_above_hull_meV_per_atom": 48, "magnetic_order": "none"}, "notes_on_the_results": {"notes": ["Within 1.5 eV of the Fermi level the density of states, per eV and atom and averaged over about 0.1 eV, is highest (0.54) at the upper end of that range. Within 1.5 eV of the Fermi level it is lowest (0.35) at +1.30 eV."]}, "run_times": {"this_property": ["Our DFT code, r²SCAN single point with density of states (18 atoms, 400 k-points, 2,592-point k-mesh for the density of states): 3.4 min on 16 vCPUs (Intel Xeon)."]}}